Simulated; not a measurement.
{"formula": "C21H14NOP", "space_group": "P2_1", "property": "effective masses", "method": {"name": "r²SCAN+rVV10 without spin–orbit coupling or phonons, as the bare bands' conductivity masses, averaged over each edge's carriers at 300 K", "program": "The DFT code and BoltzTraP2 26.3.1"}, "notes": ["A carrier's mass is the harmonic mean over directions.", "The distance to the next band is the least at one k-point, among the states within 0.1 eV of the edge.", "A density-of-states mass gives the effective density of states at 300 K, and can lie under the conductivity mass where a band isn't parabolic.", "Values are capped at 50 mₑ. A heavier mass is only rough, and the interpolation's noise can make it far too light.", "The remaining notes are on the crystal's structure and ground state.", "In a crystal of molecules, the gap in r²SCAN+rVV10 was typically 35 to 45% narrower than by G₀W₀ in our tests."], "caution": "The crystal's structure or ground state is in some doubt; see the notes after the results.", "values": {"electron_mass_mₑ": 23, "electron_masses_by_direction_mₑ": {"along b": 11, "at 6° from the normal to the ab plane": 36, "at 6° from a": "over 50"}, "electron_density_of_states_mass_mₑ": 10, "effective_density_of_conduction_states_at_300_K_per_cm3": 7.9e+20, "conduction_bottom_at": "Γ", "distance_to_the_next_conduction_band_eV": 0.0, "hole_mass_mₑ": 8.5, "hole_masses_by_direction_mₑ": {"along b": 5.9, "normal to the bc plane": 9.5, "along c": 13}, "hole_density_of_states_mass_mₑ": 4.8, "effective_density_of_valence_states_at_300_K_per_cm3": 2.7e+20, "valence_top_at": "Γ", "distance_to_the_next_valence_band_eV": 0.07}, "structure": {"cell": {"a": 11.565, "b": 6.363, "c": 11.796, "beta": 115.49}, "sites": [["C", "2a", 0.0035, -0.0252, 0.2909], ["C", "2a", 0.0101, 0.3316, 0.3645], ["C", "2a", 0.063, 0.1712, 0.3213], ["C", "2a", 0.1034, 0.7962, 0.6244], ["C", "2a", 0.11, 0.4407, 0.6989], ["C", "2a", 0.1254, 0.0506, 0.9421], ["C", "2a", 0.1269, 0.1778, 0.0394], ["C", "2a", 0.1635, 0.6018, 0.657], ["C", "2a", 0.1867, 0.8564, 0.9672], ["C", "2a", 0.1933, 0.1086, 0.1619], ["C", "2a", 0.2522, 0.7861, 0.0903], ["C", "2a", 0.2578, 0.9141, 0.1881], ["C", "2a", 0.3165, 1.012, 0.4005], ["C", "2a", 0.3264, 0.8667, 0.3213], ["C", "2a", 0.3592, 0.1747, 0.6048], ["C", "2a", 0.3685, 1, 0.5363], ["C", "2a", 0.4061, 0.1678, 0.7341], ["C", "2a", 0.4267, 0.8161, 0.6024], ["C", "2a", 0.4829, 0.4816, 0.0683], ["C", "2a", 0.4642, 0.9834, 0.7983], ["C", "2a", 0.4746, 0.8073, 0.7317], ["H", "2a", 0.0471, 0.8499, 0.2599], ["H", "2a", 0.0583, 0.4825, 0.3892], ["H", "2a", 0.0743, 0.1015, 0.8457], ["H", "2a", 0.0767, 0.3273, 0.0188], ["H", "2a", 0.1448, 0.9202, 0.5905], ["H", "2a", 0.1576, 0.2894, 0.7237], ["H", "2a", 0.1838, 0.7591, 0.8907], ["H", "2a", 0.2526, 0.5763, 0.6498], ["H", "2a", 0.2976, 0.6332, 0.1106], ["H", "2a", 0.316, 0.3183, 0.5549], ["H", "2a", 0.3782, 0.7201, 0.351], ["H", "2a", 0.4002, 0.3028, 0.7873], ["H", "2a", 0.4328, 0.6783, 0.5511], ["H", "2a", 0.4811, 0.1653, 0.2175], ["P", "2a", 0.2106, 0.2216, 0.3086], ["O", "2a", 0.2524, 0.4441, 0.3385], ["N", "2a", 0.4361, 0.4888, 0.9598]], "relaxed_in": "r²SCAN+rVV10", "starting_structure": "a measured one from the Crystallography Open Database"}, "ground_state": {"method": "r²SCAN+rVV10", "program": "dft", "energy_above_hull_meV_per_atom": 221, "magnetic_order": "none"}, "notes_on_the_results": {"notes": ["Electrons, whose edge lies at Γ: 10.9 mₑ along b, 36.1 at 6° from the normal to the ab plane and 120 at 6° from a, with a harmonic mean of 23.4. Their density-of-states mass, with all bands and valleys, is 10.0 mₑ. At the edge's own wavevector, the next band lies 0.06 eV higher. Among the states within 0.1 eV of the edge, that vertical distance falls to zero.", "The remaining notes are on the crystal's structure and ground state.", "The crystal's relaxation moved far from the starting structure.", "Its volume ends 8% smaller than in the measured structure from which it began. The calculation leaves out thermal and zero-point expansion."], "on_the_method": {"known_error": "We have no test on crystals of molecules or on bands as narrow as its electrons' and holes', whose masses depend strongly on the functional, and whose real carriers often hop as small polarons."}}, "run_times": {"this_property": ["r²SCAN+rVV10 single point with band energies, 4 runs (76 atoms, 12 k-points): from 48 s (bands at 28 k-points) to 7.1 min (bands at 320 k-points) on 16 vCPUs (Intel Xeon), summing to 13 min.", "BoltzTraP2, band interpolation and Boltzmann transport (76 atoms, 4 bands, 105 irreducible k-points): 2 s on 4 vCPUs (Intel Xeon).", "Together these used 3.6 vCPU-hours."]}}